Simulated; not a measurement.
{"material": "A free film of monoclinic (P2₁/c) ZrO2 with (-101) faces, 3 layers of cations thick, at its crystal's own lattice, bare", "series": ["A free film of monoclinic (P2₁/c) ZrO2 with (-101) faces, at its crystal's own lattice, bare. What changes is the thickness.", "A free film of a compound in the phase monoclinic (P2₁/c) with (-101) faces, 3 layers of cations thick, at its crystal's own lattice, bare. What changes is the compound.", "A free film of ZrO2 with faces that come from the fluorite cube's {110}, 3 layers of cations thick, at its crystal's own lattice, bare. What changes is the phase and its face."], "method": "Plane-wave PAW DFT in VASP 6.6.1, with static nuclei and a 600 eV cutoff, on a neutral periodic film of Zr6O12 with 14 Å of vacuum and a dipole correction. It was cut from the crystal's r²SCAN+rVV10 structure (indexed on a cell of 5.130, 5.234 and 5.291 Å at 90.0°, 99.1° and 90.0°), with a face of 5.234 × 6.760 Å at 90.0°. Energies are on a 2×1 k-mesh that is shifted off Γ. Levels are on a 2×2 one with Γ, which can miss a band's edge, and so are HSE06's energies, as differences from r²SCAN+rVV10's. One-shot HSE06 is HSE06's energy and levels on r²SCAN+rVV10's orbitals, without self-consistency. There is no vibrational energy, substrate or electrode. The learned potential PET-MAD, with an electrostatic term of ours, relaxed 232 arrangements of a face on 1 cut between the layers of cations, with the inside held, and then 16 whole films. It also relaxed 7 starts made from the forms that like films take at another thickness or strain, in a smaller cell or in a like compound. With steps from PET-MAD, r²SCAN+rVV10 relaxed 7 structures, and this is the lowest. The others ended +0.00, +0.00, +0.00, +0.00, +0.00 and +0.00 eV from it. No larger cell was searched, and no other phase unless this film or a like one fell into it. Every atom was free, with no symmetry. The other functionals' values are single points on that structure and on its crystal's. By our own marks, a film keeps its phase if at most a twentieth of its middle layers' bonds break, as few are new, and as vectors they lie within 0.42 Å of the crystal's on average. A bond that moves by over 1.2 Å counts as broken.", "known_errors": ["r²SCAN+rVV10's bare surface energies, as means over Wulff shapes, against 17 measured on oxides, nearly all by calorimetry on powders: 28% off on average (our mark is 25%), and 7 are too large in size; the changes between them are 79% off (mark 50%), and 37 of 49 go the right way. This missed our marks. The measurements disagree too: monoclinic ZrO2 has 3.45 J/m² by its heat of solution (Radha et al., 2009), and 1.93 by that of adsorbing water (Drazin and Castro, 2015).", "r²SCAN+rVV10's shifts of the outer atoms, against 18 from diffraction on TiO2, Al2O3, MgO and ZnO: 64% off on average (our mark is 40%), and 12 are too large in size; 16 of 18 have the right sign. This missed our marks.", "The crystals' ionisation energies in HSE06, one-shot or self-consistent, against 9 from photoemission on oxides and GaN: 7% off on average (our mark is 10%), and 3 are too large in size; the changes between them are 71% off (mark 50%), and 24 of 27 go the right way. This missed our marks.", "A search with twice the effort, from another seed, found a lower form, by over 0.02 J/m², in 0 of 40 bare films that keep their phase. The largest gain was 0.00 J/m², or 0% of their mean surface energy.", "The records give the forms so found, but a film with no such start may have missed as much.", "In PBEsol, Quantum ESPRESSO's energies for each area differ from VASP's by 1.1% on average, in 82 of our bare films.", "On average over the 319 of our bare ZrO2 films that had both, one-shot HSE06 differs from self-consistent HSE06 by 0.2% in the energy for each area, +0.05 eV (+0.6%) in the ionisation energy and +0.12 eV (+2.4%) in the gap."], "doubts": ["Some of these results are doubtful; see the notes after them."], "thickness_at_the_crystal's_density_nm": 0.59, "r²SCAN+rVV10_phase": "Of the 20 bonds that its middle has as cut, it has broken 2, and it has made 2 new. As vectors they lie 0.50 Å from the crystal's. The coordination there is 6.7. So it has left its phase, as it was cut.", "energies": {"about": "The film's energy over that of its crystal, for the area of its two faces, so it's their mean.", "excess_energy_J_per_m2": {"r²SCAN+rVV10": 1.495, "r²SCAN": 1.293, "PBEsol": 1.187, "LDA": 1.388, "one-shot HSE06": 1.175, "HSE06": 1.173, "spread_as_percent_of_the_main_value": 22}, "the_compound's_usual_phase": "monoclinic (P2₁/c)", "the_film's_energy_over_that_phase's_crystal_meV_per_cation": {"r²SCAN+rVV10": 1100.2, "r²SCAN": 951.8, "PBEsol": 873.5, "LDA": 1021.8, "one-shot HSE06": 865.2, "HSE06": 863.7}}, "r²SCAN+rVV10_stress": {"about": "The film's stress beyond its crystal's, as the mean of its two faces. It's positive where a face would shrink, and x is along the cell's first axis.", "excess_stress_N_per_m": {"xx": -2.45, "yy": 2.67, "xy": -0.11}}, "levels_eV": {"the_top's_vacuum_over_the_bottom's": {"r²SCAN+rVV10": 0.0, "r²SCAN": 0.0, "PBEsol": 0.0, "LDA": 0.0, "HSE06": 0.0}, "about_the_edges": "Against the vacuum beside each face. The film's own edges are its last filled and first empty levels, wherever in the film they lie.", "the_film's_own_edges": {"r²SCAN+rVV10": {"top": {"ionisation_energy": 7.11, "electron_affinity": 2.94}, "bottom": {"ionisation_energy": 7.12, "electron_affinity": 2.94}, "gap": 4.18}, "one-shot HSE06": {"top": {"ionisation_energy": 7.86, "electron_affinity": 2.49}, "bottom": {"ionisation_energy": 7.86, "electron_affinity": 2.49}, "gap": 5.37}, "HSE06": {"top": {"ionisation_energy": 7.83, "electron_affinity": 2.54}, "bottom": {"ionisation_energy": 7.83, "electron_affinity": 2.55}, "gap": 5.29}}}, "r²SCAN+rVV10_structure": {"about": "Coordinations are Hoppe's effective ones, with their weighted bond lengths. An anion's charge is Bader's, with its hydrogens'. A face's anions are those down to 1.2 Å under its outer layer of cations.", "space_group_within_0.05_A": "P-1", "its_cut_leaves_two_like_faces": true, "the_crystal": {"coordination": 6.7, "bond_A": 2.143, "bader_charge_e": 2.67, "anions": ["4 O on 3 cations at 2.10 Å, -1.31 e", "4 O on 4 cations at 2.21 Å, -1.36 e"]}, "layers_of_cations_from_the_top": {"coordination": [5.1, 6.7, 5.1], "bond_A": [2.077, 2.137, 2.077], "bader_charge_e": [2.6, 2.65, 2.6]}, "spacings_between_them_A": [1.686, 1.684], "their_changes_from_the_crystal's_percent": [-14.9, -15.0], "each_face's_anions_and_any_foreign_ones_inside": {"top": ["1 O on 2 cations at 2.00 Å, -1.27 e", "3 O on 3 cations at 2.12 Å, -1.30 e"], "bottom": ["1 O on 2 cations at 2.00 Å, -1.27 e", "3 O on 3 cations at 2.12 Å, -1.30 e"]}, "cell_A": [[5.234, 0.0, 0.0], [0.0, 6.76, 0.0], [0.0, 0.0, 19.4]], "fractional_positions": {"O": "0.4945 0.1267 0.6385; 0.7471 0.6772 0.6140; 0.2664 0.6264 0.5984; 0.9060 0.3338 0.5587; 0.3957 0.2395 0.5089; 0.7633 0.9290 0.5042; 0.2361 0.8846 0.4957; 0.6037 0.5739 0.4911; 0.0933 0.4797 0.4413; 0.7330 0.1872 0.4016; 0.2523 0.1364 0.3859; 0.5049 0.6869 0.3615", "Zr": "0.5361 0.3911 0.5894; 0.4959 0.8807 0.5844; 0.9794 0.6442 0.5246; 0.0200 0.1696 0.4753; 0.5034 0.9331 0.4156; 0.4635 0.4226 0.4107"}}, "notes_on_the_results": {"doubts": ["This film has left the phase that it was cut from, so its values are those of what it became, and its energy for each area isn't that phase's surface energy. "]}, "run_times": ["a crystal's r²SCAN+rVV10 relaxation in VASP, with steps from PET-MAD, 10 runs (12 to 24 atoms): 274 to 1,537 s each on 16 vCPUs (AMD EPYC, Intel Xeon).", "a search of the faces with the learned potential PET-MAD, 2 runs (18 atoms): 85 to 132 s each on 16 vCPUs (Intel Xeon).", "a film's r²SCAN+rVV10 relaxation in VASP, with steps from PET-MAD, 8 runs (18 atoms): 171 to 1,013 s each on 8 vCPUs (AMD EPYC, Intel Xeon).", "relaxations with the learned potential PET-MAD (18 atoms): 57 s on 8 vCPUs (AMD EPYC).", "a film's single points in VASP, in r²SCAN+rVV10, r²SCAN, PBEsol and the LDA, with Bader's charges by critic2 (18 atoms): 218 s on 8 vCPUs (AMD EPYC).", "a film's one-shot HSE06 single point in VASP, after one in r²SCAN+rVV10 (18 atoms): 124 s on 16 vCPUs (AMD EPYC).", "a film's HSE06 single point in VASP, after one in r²SCAN+rVV10 (18 atoms): 637 s on 16 vCPUs (Intel Xeon).", "a crystal's single points in VASP, in r²SCAN+rVV10, r²SCAN, PBEsol and the LDA, with Bader's charges by critic2 (12 atoms): 153 s on 8 vCPUs (AMD EPYC).", "a crystal's one-shot HSE06 single point in VASP, after one in r²SCAN+rVV10, 2 runs (12 atoms): 177 to 197 s each on 8 vCPUs (AMD EPYC).", "a crystal's HSE06 single point in VASP, after one in r²SCAN+rVV10 (12 atoms): 1,122 s on 16 vCPUs (AMD EPYC).", "a crystal's single points in VASP, in r²SCAN+rVV10, r²SCAN, PBEsol and the LDA, with Bader's charges by critic2 (12 atoms): 179 s on 16 vCPUs (AMD EPYC).", "a crystal's HSE06 single point in VASP, after one in r²SCAN+rVV10 (12 atoms): 1,148 s on 32 vCPUs (AMD EPYC).", "a crystal's r²SCAN+rVV10 relaxation in VASP, with steps from PET-MAD, 2 runs (12 atoms): 330 to 446 s each on 8 vCPUs (Intel Xeon)."]}